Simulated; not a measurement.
{"formula": "TlGaTe2", "space_group": "I4/mcm", "property": "formation and cohesive energy", "units": {"formation energy": "eV per atom", "cohesive energy": "eV per atom"}, "notes": ["The measured volume is a single paper's, mostly at room temperature, and other papers' can differ from it by 1 or 2%.", "These energies are for 0 K, without zero-point motion, and without spin–orbit coupling unless their method names it.", "The starting structure is a measured one from the Crystallography Open Database, with 8 atoms in the primitive cell.", "A method without structure_from relaxed the crystal itself. Its time sums all of its runs on this crystal, with any search of magnetic orders. A method with structure_from starts from that ground state, whose runs its time leaves out, and so does one with relaxed_again_from, which then relaxes the crystal by its own method. Runs on elements and free atoms, which many crystals share, are mostly left out too. Machines differ, so like runs' times can differ severalfold. K-points are counted before symmetry."], "calculated": {"the local density approximation": [{"method": "LDA", "program": "our DFT code", "notes": ["Its PAW files were made for PBE, and in tests two programs' LDA formation energies typically differed by 0.01 eV per atom, and by 0.02 in oxides."], "values": {"formation energy": -0.312}, "volume_above_measured_percent": -7.0, "vCPU_hours": 0.15, "longest_run": "Our DFT code, LDA single point with band energies (8 atoms, 96 k-points, bands at 310 k-points): 23 s on 16 vCPUs (Intel Xeon)"}], "GGAs": [{"method": "AM05", "program": "VASP 6.6.1", "values": {"formation energy": -0.337}, "volume_above_measured_percent": -0.7}, {"method": "BLYP", "program": "our DFT code", "values": {"formation energy": -0.403}, "volume_above_measured_percent": 20.6, "vCPU_hours": 0.043, "longest_run": "Our DFT code, BLYP relaxation (8 atoms, 96 k-points, 7 steps): 11 s on 4 vCPUs (AMD EPYC)"}, {"method": "PBE", "program": "our DFT code", "values": {"formation energy": -0.368}, "volume_above_measured_percent": 6.2, "vCPU_hours": 0.042, "longest_run": "Our DFT code, PBE relaxation (8 atoms, 192 k-points, 4 steps): 9 s on 4 vCPUs (AMD EPYC)"}, {"method": "PBEsol", "program": "our DFT code", "values": {"formation energy": -0.328}, "volume_above_measured_percent": -3.3, "vCPU_hours": 0.061, "longest_run": "Our DFT code, PBEsol relaxation (8 atoms, 96 k-points, 7 steps): 8 s on 4 vCPUs (AMD EPYC)"}, {"method": "revPBE", "program": "our DFT code", "values": {"formation energy": -0.391}, "volume_above_measured_percent": 12.5, "vCPU_hours": 0.048, "longest_run": "Our DFT code, revPBE relaxation (8 atoms, 192 k-points, 4 steps): 11 s on 4 vCPUs (AMD EPYC)"}, {"method": "RPBE", "program": "our DFT code", "values": {"formation energy": -0.389}, "volume_above_measured_percent": 15.3, "vCPU_hours": 0.043, "longest_run": "Our DFT code, RPBE relaxation (8 atoms, 96 k-points, 6 steps): 10 s on 4 vCPUs (AMD EPYC)"}], "GGAs with dispersion forces": [{"method": "BEEF-vdW", "program": "VASP 6.6.1", "values": {"formation energy": -0.393}, "volume_above_measured_percent": 10.4}, {"method": "optB86b-vdW", "program": "VASP 6.6.1", "values": {"formation energy": -0.352}, "volume_above_measured_percent": 0.5}, {"method": "optB88-vdW", "program": "VASP 6.6.1", "values": {"formation energy": -0.368}, "volume_above_measured_percent": 4.0}, {"method": "PBE+D3", "program": "our DFT code", "values": {"formation energy": -0.346}, "volume_above_measured_percent": -1.7, "vCPU_hours": 0.062, "longest_run": "Our DFT code, PBE+D3 relaxation (8 atoms, 96 k-points, 6 steps): 8 s on 4 vCPUs (AMD EPYC)"}, {"method": "rev-vdW-DF2", "program": "VASP 6.6.1", "values": {"formation energy": -0.351}, "volume_above_measured_percent": 1.3}, {"method": "revPBE+D3", "program": "our DFT code", "values": {"formation energy": -0.346}, "volume_above_measured_percent": -3.7, "vCPU_hours": 0.063, "longest_run": "Our DFT code, revPBE+D3 relaxation (8 atoms, 96 k-points, 7 steps): 10 s on 4 vCPUs (AMD EPYC)"}, {"method": "rVV10", "program": "VASP 6.6.1", "values": {"formation energy": -0.346}, "volume_above_measured_percent": 6.0}, {"method": "vdW-DF-cx", "program": "VASP 6.6.1", "values": {"formation energy": -0.339}, "volume_above_measured_percent": -2.3}, {"method": "vdW-DF2", "program": "VASP 6.6.1", "values": {"formation energy": -0.391}, "volume_above_measured_percent": 19.2}, {"method": "vdW-DF3-opt2", "program": "VASP 6.6.1", "values": {"formation energy": -0.346}, "volume_above_measured_percent": 0.3}], "meta-GGAs": [{"method": "LAK", "program": "VASP 6.6.1", "values": {"formation energy": -0.474}, "volume_above_measured_percent": 14.9}, {"method": "MS2", "program": "VASP 6.6.1", "values": {"formation energy": -0.345}, "volume_above_measured_percent": -1.4}, {"method": "OFR2", "program": "VASP 6.6.1", "notes": ["In our tests this functional took one or more elements, which it isn't run on, to energies that seem too low by over 0.1 eV per atom. A compound could do the same."], "values": {"formation energy": -0.4}, "volume_above_measured_percent": -1.0}, {"method": "revTPSS", "program": "VASP 6.6.1", "notes": ["In our tests this functional took one or more elements, which it isn't run on, to energies that seem too low by over 0.1 eV per atom. A compound could do the same."], "values": {"formation energy": -0.371}, "volume_above_measured_percent": -1.0}, {"method": "r²SCAN", "program": "our DFT code", "values": {"formation energy": -0.457, "cohesive energy": 2.82}, "volume_above_measured_percent": 4.2, "vCPU_hours": 0.1, "longest_run": "Our DFT code, r²SCAN relaxation (8 atoms, 192 k-points, 4 steps): 43 s on 4 vCPUs (AMD EPYC 7R43)"}, {"method": "r²SCAN", "program": "VASP 6.6.1", "values": {"formation energy": -0.457, "cohesive energy": 2.82}, "volume_above_measured_percent": 4.3}, {"method": "r²SCAN+D3", "program": "our DFT code", "values": {"formation energy": -0.448}, "volume_above_measured_percent": 0.9, "vCPU_hours": 0.071, "longest_run": "Our DFT code, r²SCAN+D3 relaxation (8 atoms, 96 k-points, 6 steps): 11 s on 4 vCPUs (AMD EPYC)"}, {"method": "r²SCAN+D4", "program": "our DFT code", "values": {"formation energy": -0.449}, "volume_above_measured_percent": 1.7, "vCPU_hours": 0.061, "longest_run": "Our DFT code, r²SCAN+D4 relaxation (8 atoms, 96 k-points, 6 steps): 11 s on 4 vCPUs (AMD EPYC)"}, {"method": "r²SCAN+rVV10", "program": "our DFT code", "values": {"formation energy": -0.443, "cohesive energy": 3.04}, "volume_above_measured_percent": 0.4, "vCPU_hours": 0.079, "longest_run": "Our DFT code, r²SCAN+rVV10 relaxation (8 atoms, 96 k-points, 6 steps): 11 s on 4 vCPUs (AMD EPYC)"}, {"method": "SCAN", "program": "VASP 6.6.1", "values": {"formation energy": -0.366}, "volume_above_measured_percent": 2.6}, {"method": "r²SCAN+rVV10, corrected for spin–orbit coupling", "program": "our DFT code", "structure_from": "r²SCAN+rVV10", "spin_orbit_shift_from": {"formation energy": "r²SCAN+rVV10+SOC in our DFT code"}, "values": {"formation energy": -0.404}, "vCPU_hours": 0.071, "longest_run": "Our DFT code, r²SCAN+rVV10+SOC single point with band energies (8 atoms, 45 k-points, with a search for the band edges over many further k-points): 11 s on 16 vCPUs (AMD EPYC)"}, {"method": "r²SCAN, corrected for spin–orbit coupling", "program": "our DFT code", "structure_from": "r²SCAN", "spin_orbit_shift_from": {"formation energy": "r²SCAN+SOC in our DFT code"}, "values": {"formation energy": -0.417}, "vCPU_hours": 0.12, "longest_run": "Our DFT code, r²SCAN+SOC single point with band energies (8 atoms, 45 k-points, with a search for the band edges over many further k-points): 23 s on 16 vCPUs (Intel Xeon)"}], "hybrid functionals": [{"method": "B3LYP", "program": "our DFT code", "values": {"formation energy": -0.481}, "volume_above_measured_percent": 15.8, "vCPU_hours": 0.38, "longest_run": "Our DFT code, r²SCAN relaxation (8 atoms, 192 k-points, 4 steps): 43 s on 4 vCPUs (AMD EPYC 7R43)"}, {"method": "HSE06", "program": "our DFT code", "values": {"formation energy": -0.458}, "volume_above_measured_percent": 4.1, "vCPU_hours": 0.59, "longest_run": "Our DFT code, r²SCAN relaxation (8 atoms, 192 k-points, 4 steps): 43 s on 4 vCPUs (AMD EPYC 7R43)"}, {"method": "HSE06+D3", "program": "our DFT code", "values": {"formation energy": -0.434}, "volume_above_measured_percent": -5.6, "vCPU_hours": 0.46, "longest_run": "Our DFT code, HSE06 single point with band energies (8 atoms, 4×4×4 k-mesh, bands at 4 k-points): 54 s on 16 vCPUs (AMD EPYC)"}, {"method": "HSEsol", "program": "our DFT code", "values": {"formation energy": -0.431}, "volume_above_measured_percent": -2.1, "vCPU_hours": 1.1, "longest_run": "Our DFT code, HSEsol relaxation (8 atoms, 45 k-points, 7 steps): 2.6 min on 16 vCPUs (AMD EPYC)"}, {"method": "PBE0", "program": "our DFT code", "values": {"formation energy": -0.476}, "volume_above_measured_percent": 4.0, "vCPU_hours": 0.64, "longest_run": "Our DFT code, PBE0 relaxation (8 atoms, 45 k-points, 4 steps): 85 s on 16 vCPUs (Intel Xeon)"}, {"method": "r²SCAN0", "program": "our DFT code", "values": {"formation energy": -0.53}, "volume_above_measured_percent": 3.5, "vCPU_hours": 0.77, "longest_run": "Our DFT code, r²SCAN0 relaxation (8 atoms, 45 k-points, 5 steps): 1.8 min on 16 vCPUs (Intel Xeon)"}, {"method": "r²SCANh", "program": "our DFT code", "values": {"formation energy": -0.488}, "volume_above_measured_percent": 4.0, "vCPU_hours": 0.66, "longest_run": "Our DFT code, r²SCANh single point with band energies (8 atoms, 4×4×4 k-mesh, bands at 6 k-points): 85 s on 16 vCPUs (Intel Xeon)"}, {"method": "HSE06, corrected for spin–orbit coupling", "program": "our DFT code", "structure_from": "HSE06", "spin_orbit_shift_from": {"formation energy": "r²SCAN+SOC in our DFT code"}, "values": {"formation energy": -0.418}, "vCPU_hours": 0.54, "H100_GPU_hours": 0.00091, "longest_run": "Our DFT code, HSE06+SOC single point with band energies (8 atoms, 3×3×3 k-mesh, bands at 2 k-points): 1.9 min on 16 vCPUs (Intel Xeon)"}]}}